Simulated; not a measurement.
{"formula": "KLiSeCl6", "space_group": "P312", "property": "electric field gradients and quadrupole couplings", "method": {"name": "r²SCAN+rVV10", "program": "dft", "known_error": "In our tests on 74 crystals, 83 quadrupole couplings of various elements lay typically 10% from the measured ones, and within 25% four times in five, though small ones can be far off."}, "notes": ["The gradients are for atoms at rest. Vzz is the tensor's principal value of largest size. A coupling is the size of eQVzz/h, for the isotope's tabulated quadrupole moment Q (Stone, IAEA, INDC(NDS)-0833, 2021).", "The remaining notes are on the crystal's structure and ground state.", "The gap of a halide in r²SCAN+rVV10 is typically 25 to 35% too narrow, by our tests."], "values": {"sites": {"K": {"Vzz_1e21_V_per_m2": -1.05, "asymmetry": 0.0, "isotope": "39K", "quadrupole_coupling_size_MHz": 1.53, "highest_NQR_line_MHz": 0.765}, "Li": {"Vzz_1e21_V_per_m2": 0.013, "asymmetry": 0.0, "isotope": "7Li", "quadrupole_coupling_size_MHz": 0.012, "highest_NQR_line_MHz": 0.006}, "Se": {"Vzz_1e21_V_per_m2": -0.031, "asymmetry": 0.0}, "Cl": {"Vzz_1e21_V_per_m2": 21.7, "asymmetry": 0.13, "Vzz_axis": "towards a neighbouring Se", "isotope": "35Cl", "quadrupole_coupling_size_MHz": 43.0, "highest_NQR_line_MHz": 21.5}}}, "structure": {"cell": {"a": 6.411, "c": 6.743}, "sites": [["K", "1a", 0, 0, 0], ["Li", "1d", "1/3", "2/3", 0.5], ["Se", "1f", "2/3", "1/3", 0.5], ["Cl", "6l", 0.3743, 0.0127, 0.7075]], "relaxed_in": "r²SCAN+rVV10", "starting_structure": "a calculated one from the Alexandria database"}, "ground_state": {"method": "r²SCAN+rVV10", "program": "dft", "energy_above_hull_meV_per_atom": 51, "magnetic_order": "none"}, "notes_on_the_results": {"notes": ["Among the atoms of Cl, Vzz lies along 6 different directions.", "By Löwdin's projections, Cl's p orbital along the axis of Vzz holds 1.55 electrons, and the two across it 1.95 each on average. These counts move charge from anions to cations, so they compare only between sites with like neighbours, and to about 0.03 electron. In our tests such counts followed large changes of a gradient, but not always those of about 10%."]}, "run_times": {"this_property": ["r²SCAN+rVV10 single point with electric field gradients (9 atoms, 192 k-points): 26 s on 4 vCPUs (Intel Xeon).", "r²SCAN+rVV10 single point (9 atoms, 192 k-points): 29 s on 4 vCPUs (Intel Xeon).", "Together these used 3.7 vCPU-minutes."]}}